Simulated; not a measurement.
{"formula": "Mg2V2O7", "space_group": "P-1", "property": "point defect", "of": {"defect": "interstitial O"}, "method": {"name": "HSE06 supercell at one k-point, with the atoms relaxed from where r²SCAN left them after a search in PBEsol, and corrected for its size, with r²SCAN's changes of energy in a larger supercell of 176 atoms", "program": "VASP 6.6.1, with our DFT code for the band gap and the permittivities, and pydefect 0.10.1 for the correction", "known_error": "This sort of defect wasn't checked systematically, but donors' levels deeper than 0.1 eV were 0.3 eV from measured ones on average, and anion vacancies' 0.5 eV; those tests had no larger supercell and no relaxation in the hybrid."}, "notes": ["Charges from +2 to −2 were calculated, in a supercell of 88 atoms whose images lie 10.5 Å apart. There, at one mean-value k-point, away from Γ, VASP relaxed 69 defect structures with PBEsol, and then, with r²SCAN, the best at each charge that the defect held. A relaxation stops, often at its first step in the second functional, once it is predicted to gain under 4 meV more in the first or 8 meV in the second, and that gain is counted. One that runs out of steps may have up to 50 meV left. The size correction (after Kumagai and Oba) uses a static permittivity of 7.6 to 18.7 by axis.", "Each charge's spin was chosen at a k-point that splits degenerate levels, and in PBEsol unless another came close there, so a higher one may be the true one. Only its likeliest places were calculated, so a lower one may have been missed. Only the nearest neighbours are listed, so longer bonds may be left out.", "In such a compound of V, HSE06's gap may be too wide as well as too narrow, and the levels' depths err with it.", "The remaining notes are on the crystal's structure and ground state.", "A real form can lie above another if it is made at high pressure or temperature. DFT can also misrank two forms, as r²SCAN puts rutile above anatase, and hcp Co above bcc.", "In our tests on thirteen oxides of pentavalent V, the gap in r²SCAN was from 13% narrower than the measured one to 30% wider, and more often wider."], "caution": "Some of these results are doubtful; see the notes after them.", "values": {"host_band_gap_eV": 4.47, "stable_charges": null, "transition_levels": [{"charges": "+2/+1", "above_valence_band_eV": 1.28, "below_conduction_band_eV": 3.19}, {"charges": "+1/0", "above_valence_band_eV": 1.64, "below_conduction_band_eV": 2.82}, {"charges": "0/-2", "above_valence_band_eV": 2.94, "below_conduction_band_eV": 1.53}]}, "structure": {"cell": {"a": 4.93, "b": 5.407, "c": 10.593, "alpha": 101.01, "beta": 102.38, "gamma": 98.56}, "sites": [["Mg", "2i", 0.012, 0.2896, 0.084], ["Mg", "2i", 0.0738, 0.2869, 0.5832], ["V", "2i", 0.3575, 0.2905, 0.8634], ["V", "2i", 0.4621, 0.1524, 0.3598], ["O", "2i", 0.1325, 0.4599, 0.7863], ["O", "2i", 0.1925, 0.0784, 0.933], ["O", "2i", 0.2095, 0.0543, 0.4379], ["O", "2i", 0.2642, 0.6147, 0.5402], ["O", "2i", 0.2929, 0.5813, 0.0449], ["O", "2i", 0.317, 0.2636, 0.2345], ["O", "2i", 0.3981, 0.1193, 0.7096]], "relaxed_in": "r²SCAN", "starting_structure": "a measured one from the Crystallography Open Database"}, "ground_state": {"method": "r²SCAN", "program": "our DFT code", "energy_above_hull_meV_per_atom": 9, "magnetic_order": "none"}, "notes_on_the_results": {"notes": ["VASP then relaxed the perfect cell and six of the defect's structures in HSE06, on the same lattice. The perfect cell's atoms moved by up to 0.02 Å, which gained 0.27 eV, and the defect's structures were given the same moves beforehand. The valence-band top is the perfect cell's highest level, moved by r²SCAN's step from its k-point to the true top. The gap of 4.47 eV is HSE06's by our DFT code on r²SCAN's structure, plus the 0.15 eV by which relaxing widened it at the cell's k-point.", "The study in r²SCAN has these doubts. A separate search, for the crystal's doping limits, found this defect lower in the first supercell, with a formation energy at the valence-band top of 11.99 eV at a charge of −3. So which charges are stable isn't settled, nor is any level or energy that this undercuts. The hybrid started only from its structures, so a level beside a charge of −3 isn't settled here either.", "With r²SCAN, VASP also relaxed the states that are stable or nearly so in a larger supercell, of 176 atoms whose images lie 13.2 Å apart, and corrected them likewise. That changed their energies by −0.04 eV at +2, −0.04 eV at +1, −0.02 eV at 0, −0.03 eV at −1 and +0.04 eV at −2. HSE06 wasn't run in that cell, and its energies at those charges are given the same changes.", "As the Fermi level rises through the gap, the defect's charge seems to go from +2 to +1, then 0, then −2. (+2/+1) lies 1.28 eV above the valence-band top and 3.19 eV below the conduction-band bottom. (+1/0) lies 1.64 eV above the valence-band top and 2.82 eV below the conduction-band bottom. (0/−2) lies 2.94 eV above the valence-band top and 1.53 eV below the conduction-band bottom. It takes more than one electron at once (negative U), and there the charge −1 lies 0.24 eV higher.", "Counting from the valence-band top, the study from r²SCAN's energies, in HSE06's gap of 4.32 eV on r²SCAN's structure, has (+2/+1) at 1.05 eV; (+1/0) at 1.54 eV; (0/−2) at 2.79 eV.", "At a charge of −2, it has 2 V at 1.83 to 1.96 Å and 1 Mg at 2.03 Å. At a charge of 0, it has 1 O at 1.46 Å, and one O atom has moved 0.8 Å away from it. At a charge of +1, with one unpaired electron and 92% of the atoms' spin on two O, it has 1 O at 1.31 Å. At a charge of +2, with two unpaired electrons and 94% of the atoms' spin on two O, it has 1 O at 1.22 Å, and one V atom has moved 0.9 Å away from it.", "The defect's own relaxation in HSE06 gained 0.10 eV at +2, 0.02 eV at +1, 0.07 eV at 0, 0.15 eV at −1 and 0.03 eV at −2.", "The following capture's numbers are only for information, and aren't settled, since one of its two states isn't counted as stable. At a charge of −2 the defect can capture a hole from the valence-band top, which frees 2.70 eV. The atoms then move, by 4.9 amu^½ Å in mass-weighted distance, and give 1.52 eV to phonons, so the emission peaks at 1.18 eV. Of that relaxation, 0.29 eV is the correction for the cell's size, mostly for the ions' polarisation beyond it. The motion and its forces are only those within the cell. By the forces that set off that motion, the phonons' mean energy is 50 meV, and so the Huang–Rhys factor is 31. That makes the band 0.65 eV wide at half its height in the cold, and 0.75 eV at 300 K. The two states' parabolas cross 0.23 eV up, which is the classical barrier to capture without light. Any error in HSE06's gap passes into these energies. This capture is at the level (−1/−2), 2.70 eV above the valence-band top and 1.77 eV below the conduction-band bottom. That isn't among the levels above, since the state at a charge of −1 misses being stable by 0.24 eV where it comes nearest. In that state, with one unpaired electron and 84% of the atoms' spin on two O, it has 2 V at 1.78 to 2.03 Å and 1 O at 2.01 Å.", "The remaining notes are on the crystal's structure and ground state.", "The crystal lies 9 meV per atom above another structure of this formula, a measured one (COD 9009746) in space group P2_1/c."]}, "run_times": {"this_property": ["Our DFT code, r²SCAN single point (22 atoms, 40 k-points): 23 s on 4 vCPUs (Intel Xeon).", "Our DFT code, HSE06 single point with band energies (22 atoms, 24 k-points, bands at 5 k-points): 97 s on 16 vCPUs (AMD EPYC).", "Our DFT code, r²SCAN single point with band energies (22 atoms, 84 k-points, bands at 4 k-points): 7 s on 16 vCPUs (AMD EPYC).", "Our DFT code, r²SCAN DFPT Γ-point phonons, permittivity and Born charges with their ground state (22 atoms, 40 k-points, further k-points of its own for the field's response): 5 s on one H100 GPU.", "pydefect, finite-size charge corrections, 72 runs: 2 to 8 s each on 4 vCPUs (AMD EPYC), summing to 3.3 min.", "Its runs, timed or not, include those on the perfect crystal, and the semilocal search for the defect's structures."]}}